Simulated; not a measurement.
{"formula": "YSbS3", "space_group": "P2_1/m", "property": "refractive index and optical absorption", "method": {"name": "r²SCAN+rVV10 by independent particles, moved to HSE06's gap, without excitons, local fields, phonons or spin–orbit coupling", "program": "dft", "known_error": "In our tests on 54 crystals with direct gaps over 1.2 eV, it missed the refractive index measured below the gap by 3% on average, while Abbe numbers were about a quarter too high, and absorption near the edge was often only half the measured."}, "notes": ["If p, d or f levels of Sb form a band edge, spin–orbit coupling mixes them, which can brighten a weak or forbidden transition, though not one that parity forbids, and can shrink the spread between polarisations.", "The onsets share the error of HSE06's gap. In our tests on 150 semiconductors to which it gave 1 to 4 eV, HSE06 missed the measured gap by 0.3 eV on average, and was up to about 1 eV too narrow in ionic ones.", "Coordinates of k are in the reciprocal axes of the conventional cell.", "The remaining notes are on the crystal's structure and ground state.", "Without spin–orbit coupling, a narrow gap in r²SCAN+rVV10 of a compound of Sb, Te, Hg or Tl can be too wide as well as too narrow."], "caution": "Some of these results are doubtful; see the notes after them.", "structure": {"cell": {"a": 7.529, "b": 3.992, "c": 7.664, "beta": 94.54}, "sites": [["Y", "2e", 0.0853, 0.25, 0.241], ["Sb", "2e", 0.4096, 0.25, 0.8234], ["S", "2e", 0.1298, 0.25, 0.6258], ["S", "2e", 0.462, 0.25, 0.3345], ["S", "2e", 0.8115, 0.25, 0.9727]], "relaxed_in": "r²SCAN+rVV10", "starting_structure": "a calculated one from the Alexandria database"}, "values": {"refractive_index_at_long_wavelengths": 3.0, "electronic_permittivity": 9.03, "refractive_index_at_589_nm": 3.45, "refractive_index_at_589_nm_by_polarisation": {"at 23° from c": 3.14, "at 19° from a": 3.59, "along b": 3.6}, "birefringence_at_long_wavelengths": 0.255, "birefringence_at_589_nm": 0.454, "abbe_number": null, "onset_of_direct_absorption_at_1_per_μm_eV": 1.92, "onset_above_band_gap_eV": 0.54, "onset_of_direct_absorption_at_10_per_μm_eV": 2.84, "direct_absorption_at_589_nm_per_μm": 1.7, "efficiency_of_an_ideal_solar_cell_0.5_μm_thick_by_direct_absorption_percent": 19.1}, "ground_state": {"method": "r²SCAN+rVV10", "program": "dft", "energy_above_hull_meV_per_atom": 32, "magnetic_order": "none"}, "notes_on_the_results": {"notes": ["Every transition is moved up by 0.45 eV, which makes the least direct gap 1.53 eV, as in HSE06. The band gap in HSE06 is 1.38 eV, and without phonons nothing is absorbed between the two.", "The transition across r²SCAN+rVV10's least direct gap, at the zone-boundary point k = (0, 0, 0.5), is forbidden or nearly so: its Kane energy 2|p|²/m is under 0.01 eV. The first transition at that point whose mean Kane energy is 1 eV or more lies 1.74 eV higher.", "Direct absorption that is under 1 per μm, but can still matter in a thick piece, begins at the least direct gap of 1.53 eV.", "Some polarisation reaches 1 per μm at 1.68 eV, and at 2.22 eV all of them do, a spread of 0.55 eV. The first polarisation lies nearly perpendicular to the ab plane and the last at 27° from a, 53° apart.", "Up to 9 eV, the mean ε₂, smoothed, has a peak of 13 at 5.1 eV.", "Light of 589 nm lies above the direct gap, so the index there is the real part of a complex one, which we haven't tested and which can change fast with the wavelength. The mean index rises by 0.2318 from 656 to 486 nm, for an Abbe number of 10.6, which doesn't count, since the crystal absorbs at or near those wavelengths.", "Sunlight (AM1.5G) offers 33.6 mA/cm² above the band gap of 1.38 eV, of which a film 500 nm thick on a mirror, with no reflection at its front, absorbs 19.4 by direct transitions. With only the radiative loss of a perfect absorber with that gap, a film's efficiency would be 19.1%.", "Spin–orbit coupling, which is left out, narrows the least direct gap by 0.05 eV, and may move the onsets by as much.", "The remaining notes are on the crystal's structure and ground state.", "The crystal's relaxation moved far from the starting structure.", "The crystal's strongest bonds, judged by their lengths, formed layers before its relaxation, and now form a three-dimensional network."]}, "run_times": {"this_property": ["HSE06 single point with band energies (10 atoms, 72 k-points, bands at 2 k-points): 27 s on 16 vCPUs (AMD EPYC).", "r²SCAN+rVV10 single point with independent-particle optics, 2 runs (10 atoms, 72 k-points): 20 s (1 k-point for the optics, 26 empty bands) and 3.8 min (54 empty bands) on 4 vCPUs (AMD EPYC).", "Together these used 24 vCPU-minutes."]}}